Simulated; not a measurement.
{"formula": "HfPdSn", "space_group": "F-43m", "property": "relaxed structure and ground state", "method": {"name": "r²SCAN", "program": "ABINIT 10.8.3", "in_general": "The crystal is relaxed with density functional theory in ABINIT, a plane-wave PAW code, using r²SCAN, a meta-GGA functional, with spin. DFT starts from a learned potential's guess (PET-MAD or PET-OMat) where that lies near the starting structure, and from the starting structure too where the guess goes far. A few collinear magnetic orders are tried wherever a moment survives, and the relaxation keeps the starting symmetry unless such an order lowers it. All this is at 0 K, for perfectly ordered crystals, without zero-point energy, spin–orbit coupling, a Hubbard U or long-range dispersion forces. ABINIT's PAW files are the JTH set, which was made with PBE."}, "values": {"volume_Å3_per_atom": 21.08, "density_g_per_cm3": 10.6, "formation_energy_eV_per_atom": -0.766, "band_gap_eV": 0.45, "least_direct_gap_eV": 1.54, "magnetic_order": "none"}, "structure": {"cell": {"a": 6.325}, "sites": [["Hf", "4a", 0, 0, 0], ["Pd", "4c", 0.25, 0.25, 0.25], ["Sn", "4b", 0.5, 0.5, 0.5]], "relaxed_in": "r²SCAN", "starting_structure": "a measured one from the Crystallography Open Database", "before_relaxation": {"space_group": "F-43m", "cell": {"a": 6.299}, "sites": [["Hf", "4a", 0, 0, 0], ["Pd", "4c", 0.25, 0.25, 0.25], ["Sn", "4b", 0.5, 0.5, 0.5]]}}, "measured": ["Measured at an unlisted temperature: a = 6.299 Å (Marazza et al., Journal of the Less-Common Metals 39, 341, 1975; COD 1527754). The relaxed volume is 1.2% larger."], "notes_on_the_results": {"notes": ["Relaxed HfPdSn: space group F-43m, 3 atoms in the primitive cell, 21.08 Å³ per atom, 10.60 g/cm³", "Neighbours: Hf has 4 Pd at 2.74 Å and 6 Sn at 3.16 Å. Pd has 4 Hf at 2.74 Å and 4 Sn at 2.74 Å. Sn has 4 Pd at 2.74 Å and 6 Hf at 3.16 Å.", "Formation energy: −0.766 eV per atom, from hcp Hf (space group P6_3/mmc), fcc Pd (space group Fm-3m, ferromagnetic in r²SCAN, unlike the real metal; the moments lower it by about 10 meV per atom) and grey Sn (space group Fd-3m).", "Magnetism: no moments survive from a start with parallel spins.", "Band gap (r²SCAN): 0.45 eV, indirect, from Γ to X. The least direct gap is 1.54 eV, at X."]}, "run_times": {"this_calculation": ["ABINIT, r²SCAN single point, 3 runs (3 atoms): from 52 s (8×8×8 k-mesh) to 57 s (4×4×4 k-mesh, spin-polarised, light settings) on 16 vCPUs (AMD EPYC), summing to 2.7 min.", "The learned potential PET-OMat, finite-difference Hessian to precondition DFT's relaxation (3 atoms): 8 s on 4 vCPUs (AMD EPYC).", "ABINIT, r²SCAN relaxation (3 atoms, 6×6×6 k-mesh, 2 steps): 67 s on 16 vCPUs (AMD EPYC).", "ABINIT, r²SCAN single point with band energies (3 atoms, 7×7×7 k-mesh, bands at 78 k-points): 89 s on 16 vCPUs (AMD EPYC).", "Together these used 86 vCPU-minutes."]}}